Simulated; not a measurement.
{"formula": "Li2Ca2Si5O13", "space_group": "P-1", "property": "orbital make-up of the electronic states", "method": {"name": "r²SCAN, with Löwdin's projections of the states", "program": "our DFT code", "known_error": "In our tests on 61 crystals, our DFT code and VASP agreed within 0.05 eV on a centre and 1 point on a share nine times in ten, but another choice of orbitals often changes a share by 10 to 60% of itself, and typically moves a centre by 0.1 eV, or by 0.3 for an early metal's d and 0.7 for a metal's p."}, "notes": ["Our DFT code projects the states on free atoms' orbitals, made orthogonal by Löwdin's method, and our own script averages over energy, so counts and shares are approximate.", "A shell's centre is the mean energy of the middle 80% of its filled states, over all its element's atoms, and its marks are the means around their 10% and 90% points. Its count includes its share of the bonds, so a formally empty shell has one too.", "What a shell has below the lowest energy that is counted, as in the 2s bands of N, O and F, is left out, so its count can be short.", "Energies are from the valence-band top, and states are counted down to −12 eV. A shell may have gaps between its marks, so its centre is a mean and needn't be a level. Weight in a distant band can pull a mark far out, and the centre too.", "The shares of the highest filled and the lowest empty state are means over any states that are degenerate with them. Those within 0.3 eV can differ, since a flatter band nearby can outweigh that state.", "The empty d shell of Ca is projected on for the shares, and not for the counts.", "The d shell of Ca is wide enough to take in part of the neighbours' states, so its weight in the filled states can be too high.", "The remaining notes are on the crystal's structure and ground state.", "The gap in r²SCAN is typically 20 to 30% too narrow, by our tests."], "caution": "Some of these results are doubtful; see the notes after them.", "values": {"filled_shells": {"Si 3p": {"electrons_per_atom": 0.9, "centre_eV": -4.45, "lower_mark_eV": -7.0, "upper_mark_eV": -1.8}, "O 2p": {"electrons_per_atom": 5.2, "centre_eV": -2.5, "lower_mark_eV": -6.2, "upper_mark_eV": -0.6}}, "shares_within_0.3_eV_of_the_valence_band_top_percent": {"O 2p": 95, "Ca 3d": 3, "Si 3p": 1, "the rest": 2}, "shares_within_0.3_eV_of_the_conduction_band_bottom_percent": {"Ca 3d": 7, "O 2p": 3, "Si 3p": 2, "the rest": 88}, "shares_of_the_highest_filled_state_percent": {"O 2p": 96, "Ca 3d": 1, "Si 3p": 1, "the rest": 2}, "shares_of_the_lowest_empty_state_percent": {"Ca 3d": 6, "O 2p": 1, "Si 3p": 1, "the rest": 91}}, "structure": {"cell": {"a": 7.506, "b": 7.746, "c": 10.197, "alpha": 83.34, "beta": 68.76, "gamma": 75.87}, "sites": [["Li", "2i", 0.1641, 0.406, 0.248], ["Li", "2i", 0.1808, 0.0759, 0.3646], ["Ca", "2i", 0.0237, 0.1678, 0.105], ["Ca", "2i", 0.4504, 0.8558, 0.8925], ["Si", "2i", 0.1481, 0.2289, 0.7631], ["Si", "2i", 0.2167, 0.6909, 0.5392], ["Si", "2i", 0.2636, 0.7665, 0.2353], ["Si", "2i", 0.3162, 0.4504, 0.9087], ["Si", "2i", 0.3661, 0.2997, 0.4601], ["O", "2i", 0.0267, 0.7629, 0.6691], ["O", "2i", 0.0737, 0.6917, 0.2434], ["O", "2i", 0.1588, 0.059, 0.8682], ["O", "2i", 0.1975, 0.3958, 0.8161], ["O", "2i", 0.2194, 0.8229, 0.3979], ["O", "2i", 0.2198, 0.4961, 0.4935], ["O", "2i", 0.2534, 0.661, 0.9262], ["O", "2i", 0.2786, 0.3283, 0.0515], ["O", "2i", 0.2941, 0.1768, 0.6034], ["O", "2i", 0.2968, 0.9427, 0.1386], ["O", "2i", 0.3497, 0.2232, 0.3282], ["O", "2i", 0.413, 0.6847, 0.5698], ["O", "2i", 0.4478, 0.6, 0.1885]], "relaxed_in": "r²SCAN", "starting_structure": "a calculated one from the Materials Project"}, "ground_state": {"method": "r²SCAN", "program": "our DFT code", "energy_above_hull_meV_per_atom": 5, "magnetic_order": "none"}, "notes_on_the_results": {"notes": ["The rest of the states lies in shells that aren't named, such as most elements' outer s, or in no orbital, as between the atoms. At the conduction-band bottom it is so large that the named shells are a poor description. Most metals' empty p shells aren't projected on, so their neighbours' counts and shares take in part of that weight."]}, "run_times": {"this_property": ["Our DFT code, r²SCAN single point with density of states, 2 runs (44 atoms, 48 k-points, 384-point k-mesh for the density of states): 2.1 to 2.2 min each on 16 vCPUs (AMD EPYC).", "Of these, the runs added for the analysis of the shells (methods run: r²SCAN) used 35 vCPU-minutes.", "Of these, the runs added for the analysis of the band edges (methods run: r²SCAN) used 33 vCPU-minutes.", "A calculation may also rest on runs that weren't added for it."]}}